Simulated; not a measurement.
{"formula": "FeTaMoO6", "space_group": "P4_2nm", "property": "magnetocrystalline anisotropy and orbital moments", "method": {"name": "r²SCAN with spin–orbit coupling, by second variation with a local stand-in for r²SCAN's exchange–correlation kernel in the spins' response", "program": "dft", "known_error": "On insulators with first-row d³ or high-spin d⁵ ions in our tests, it missed the measured anisotropy by up to 0.35 meV per magnetic atom."}, "notes": ["The finest k-mesh has 1,176 points, with 221 empty bands and a smearing of 0.1 eV.", "The remaining notes are on the crystal's structure and ground state.", "The gap in r²SCAN+U may be too narrow, but a U on Mo or W can also open a gap in a crystal that is really a metal.", "r²SCAN+U can choose the wrong magnetic order, or give one to a crystal that really has none."], "caution": "Some of these results are doubtful; see the notes after them.", "structure": {"cell": {"a": 4.676, "c": 9.383}, "sites": [["Fe", "2a", 0, 0, 0], ["Ta", "2a", 0, 0, 0.3367], ["Mo", "2a", 0, 0, 0.6649], ["O", "4c", 0.1923, 0.1923, 0.4973], ["O", "4c", 0.2058, 0.2058, 0.8214], ["O", "4c", 0.2139, 0.2139, 0.1789]], "relaxed_in": "r²SCAN+U (U = 2.5 eV on Fe and 2.7 eV on Mo)", "starting_structure": "a calculated one from the Alexandria database"}, "values": {"anisotropy_constant_MJ_per_m3": null}, "ground_state": {"method": "r²SCAN+U", "program": "dft", "energy_above_hull_meV_per_atom": 51, "magnetic_order": "antiferromagnetic"}, "notes_on_the_results": {"notes": ["None of the figures below is given as a value, since r²SCAN loses the gap that the crystal has in its ground state.", "Spin–orbit coupling is added to the collinear state by second variation. In r²SCAN the spin moments within atomic spheres are Fe ±3.42, Mo ±0.56 μB. This calculation leaves out the U, so its moments and gap differ from the ground state's. The magnetic atoms are taken to be those of Fe and Mo.", "The spins come out lying in the plane at right angles to c. Along c they cost 0.327 meV per magnetic atom more, so K = −1.02 MJ/m³, to within about 0.10 from the k-points and their smearing.", "Orbital moments within atomic spheres, in second variation, with the spins along c and then along a, and positive where parallel to the atom's spin: Fe 0.038 and 0.049; Ta −0.002 and −0.005; Mo −0.046 and −0.055 μB.", "In the calculated order, spins are opposed in all of the Fe–Mo pairs at 3.14 Å and in half at 3.65 Å. The real crystal's pattern can be another."]}, "run_times": {"this_property": ["r²SCAN single point with force-theorem magnetic anisotropy, 3 runs (36 atoms, spin-polarised): from 2.0 min (32 k-points) to 13 min (147 k-points, 1,176-point k-mesh for the non-self-consistent bands) on 16 vCPUs (AMD EPYC), summing to 18 min.", "pymatgen, Ewald sums of magnetic dipoles: 1 s on 4 vCPUs (Intel Xeon).", "Together these used 4.9 vCPU-hours."]}}